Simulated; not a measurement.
{"formula": "BaAu2SnGe", "space_group": "P4/nmm", "property": "band gap", "method": {"name": "HSE06, without phonons or spin–orbit coupling", "program": "dft", "known_error": "In our tests HSE06 closed several narrow gaps, of up to 0.3 eV, and an optical one of 0.75 eV. A zero can also be false where the real crystal has a lower symmetry."}, "structure": {"origin_choice": 2, "cell": {"a": 4.696, "c": 11.07}, "sites": [["Ba", "2c", 0.25, 0.25, 0.2344], ["Au", "2a", 0.75, 0.25, 0], ["Au", "2c", 0.25, 0.25, 0.6476], ["Sn", "2b", 0.75, 0.25, 0.5], ["Ge", "2c", 0.25, 0.25, 0.8817]], "relaxed_in": "r²SCAN", "starting_structure": "a calculated one from the Open Quantum Materials Database"}, "values": {"band_gap_eV": 0.0, "band_gap_with_spin_orbit_eV": null}, "ground_state": {"method": "r²SCAN", "program": "dft", "energy_above_hull_meV_per_atom": 5, "band_gap_eV": 0.0, "band_gap_with_spin_orbit_eV": 0.0, "magnetic_order": "none"}, "notes_on_the_results": {"notes": ["HSE06 with spin–orbit coupling wasn't run, since so plain a metal would have no gap with it either."]}, "run_times": {"this_property": ["HSE06 single point with band energies (10 atoms, 64 k-points, bands at 6 k-points): 32 s on 16 vCPUs (AMD EPYC)."]}}